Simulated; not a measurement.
{"material": "amorphous Si₄₅N₃₀C₂₅ at 2.381 g/cm³", "nominal_atomic_percent": {"C": 25.0, "N": 30.0, "Si": 45.0}, "how_its_cells_were_made": "Learned potentials (NEPs) cooled 6 melts of about 100 atoms (starting temperature 3500 to 4100 K) at 7.8 to 36 K/ps, at the stated density. Of several coolings of each, the amorphous one of lowest energy was annealed by the learned potential PET-MAD. The amorphous ones were 1 from NEP89 and 5 from the NEP fitted to PBEsol. VASP, in r²SCAN+rVV10 without spin, then relaxed each glass's atoms at 0 K. Springs hindered gas molecules from forming while it was hot. The density is an input. So fast a quench leaves far more dangling bonds than a real film has, and the composition may really crystallise or unmix.", "cell": "Number 5 of 6. One cell's values scatter about the glass's.", "atoms_in_the_cell": {"C": 25, "N": 30, "Si": 45}, "structure": {"method": "A learned potential's quench, last relaxed in r²SCAN+rVV10 by our DFT code.", "cubic_cell_side_angstrom": 11.144, "positions_angstrom": {"C": [[4.16, 4.97, 4.44], [10.89, 2.74, 2.5], [8.94, 0.38, 7.5], [0.11, 4.12, 11.0], [7.63, 3.86, 10.22], [8.37, 4.0, 0.52], [4.59, 10.64, 2.27], [7.97, 10.14, 1.17], [9.84, 2.03, 4.92], [2.79, 10.62, 8.01], [6.79, 1.38, 5.29], [5.31, 4.61, 1.31], [8.44, 6.81, 10.55], [7.17, 0.68, 3.83], [1.46, 3.57, 4.81], [10.03, 2.76, 8.32], [1.69, 1.07, 3.75], [3.79, 7.57, 0.94], [3.63, 2.0, 6.58], [9.39, 1.19, 11.13], [5.43, 6.14, 9.64], [5.6, 7.45, 3.26], [4.86, 8.88, 9.2], [4.5, 2.11, 3.38], [10.88, 5.75, 0.19]], "N": [[1.75, 2.5, 8.8], [1.06, 6.26, 0.74], [1.8, 8.73, 10.18], [0.5, 5.52, 8.67], [6.18, 8.05, 0.72], [9.84, 4.99, 4.63], [2.55, 3.82, 1.88], [2.87, 5.04, 10.24], [3.03, 7.28, 8.21], [7.06, 2.47, 7.97], [10.39, 8.29, 9.03], [4.67, 3.16, 9.4], [8.29, 7.77, 6.96], [0.72, 1.13, 6.66], [8.16, 8.94, 4.2], [7.64, 3.65, 3.31], [8.36, 6.32, 2.51], [9.87, 11.01, 2.77], [2.94, 4.64, 7.38], [10.76, 9.55, 0.39], [6.65, 1.83, 1.33], [5.82, 11.05, 7.53], [7.29, 6.12, 4.88], [4.22, 0.01, 5.12], [9.0, 10.1, 7.09], [5.6, 6.74, 6.61], [7.81, 5.24, 7.93], [6.46, 0.67, 10.05], [0.16, 11.12, 9.19], [7.63, 9.34, 9.46]], "Si": [[1.55, 2.85, 2.95], [3.01, 9.02, 8.86], [5.74, 0.95, 2.55], [4.92, 8.9, 1.98], [7.34, 6.35, 6.67], [1.82, 4.64, 0.48], [10.82, 1.12, 3.49], [2.85, 4.48, 5.6], [2.06, 7.59, 0.31], [5.0, 7.71, 10.6], [3.48, 0.35, 3.54], [10.02, 2.94, 0.78], [6.13, 10.33, 9.08], [7.25, 5.65, 9.61], [8.85, 8.8, 8.33], [4.07, 0.11, 6.89], [10.72, 3.63, 4.35], [6.26, 2.41, 9.51], [3.31, 3.05, 8.14], [7.45, 7.41, 3.54], [2.24, 5.75, 8.56], [8.99, 5.8, 0.89], [4.78, 7.15, 8.13], [1.86, 1.83, 5.54], [0.2, 9.52, 9.99], [0.37, 3.68, 9.11], [6.99, 3.52, 1.65], [4.91, 1.69, 5.15], [8.23, 10.46, 3.09], [9.83, 0.98, 9.24], [5.21, 6.46, 1.7], [8.32, 3.58, 8.45], [8.46, 9.06, 5.87], [1.43, 0.7, 8.22], [7.74, 8.61, 11.11], [5.34, 6.3, 4.85], [7.53, 0.72, 0.3], [4.56, 4.63, 10.39], [8.42, 5.11, 3.84], [8.06, 2.23, 4.27], [4.13, 3.9, 2.77], [10.2, 1.63, 6.7], [7.15, 1.0, 7.06], [10.43, 6.61, 9.67], [9.79, 10.72, 1.01]]}}, "density": {"method": "It's an input.", "g_per_cm3": 2.38}, "pressure": {"method": "The static pressure at that density, in r²SCAN+rVV10 by our DFT code.", "known_error": "It was within 1.5 GPa of VASP's in 19 films. It depends on the quench, and isn't a prediction of a deposited film's stress.", "caution": "Some of these results are doubtful; see the notes after them.", "gpa": -12.2, "notes_on_the_results": {"caution": ["At this density the quenched network is strongly stretched, so the values below aren't those of a film that is free of stress."]}}, "thermal_conductivity": {"method": "Calculated by the harmonic theory of Allen and Feldman, in r²SCAN+rVV10 without spin, by our plane-wave PAW DFT code. That relaxed the cell's atoms again at its volume, to 0.003 eV/Å, and found its force constants by perturbation theory, at 500 eV and the k-point (¼, ¼, ¼). They were interpolated to 4×4×4 wavevectors, with the long-ranged forces of the Born charges. A mode's diffusivity sums its couplings to the others by the heat flux, and we gave that sum's delta function a Gaussian's standard deviation of 1.7 meV, which is four spacings of the lower half of the modes. The modes have Bose–Einstein statistics, and the structure is frozen at every temperature. Anharmonicity, the long free paths of sound waves, any electrons' heat and a film's interfaces are left out.", "known_error": "It failed its check, and can read far too low. For 17 films of silicon nitride, silicon and carbon at room temperature, it gave a median 0.7 of the measured value, and 0.4 to 1.0 for eight in ten. It told them apart no better than one constant does. Hydrogenated silicon came out at a third of the measured value, and a bulk diamond-like carbon at under a tenth. Three carbon films read 0.8 to 1.5 at room temperature, and 0.4 to 0.9 at 100 K.", "cautions": ["Some of these results are doubtful; see the notes after them."], "at_300_k_w_per_m_k": 1.16, "along_x_y_and_z_at_300_k_w_per_m_k": [1.16, 1.11, 1.2], "by_temperature_w_per_m_k": {"100 K": 0.446, "150 K": 0.711, "200 K": 0.908, "250 K": 1.05, "300 K": 1.16, "400 K": 1.29, "500 K": 1.37, "600 K": 1.42}, "notes_on_the_results": {"cautions": ["In this cell, halving or doubling the Gaussian changes the value at 100 K by 20%."]}}, "dielectric_response": {"method": "Perturbation theory in r²SCAN+rVV10 by our DFT code, on a shifted 2×2×2 mesh, with the ions' part from the harmonic modes at Γ. One soft mode can dominate that part in a cell.", "known_error": "These weren't checked against measurements, and defect levels in a quenched cell's gap can inflate them. In 16 cells the electronic constant was a median 7% above that of a method in VASP, and the static one 11%.", "electronic_dielectric_constant": 5.01, "static_dielectric_constant": 8.71, "mean_born_charges_e": {"C": -2.14, "N": -2.6, "Si": 2.92}}, "notes_on_the_results": {"remarks": ["The cells that count have small voids, as 3% of their volume lies over 2.5 Å from any atom."]}, "run_times": ["r²SCAN+rVV10 relaxation, perturbation theory with a field and Allen–Feldman sums in our DFT code (100 atoms): 616 s on 16 vCPUs (AMD EPYC)."]}